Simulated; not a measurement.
{"formula": "YRuAl", "space_group": "Pnma", "property": "Mössbauer parameters", "of": {"nucleus": "99Ru"}, "method": {"name": "r²SCAN", "program": "dft", "known_error": "In our tests its isomer shifts missed 11 measured ones by 0.06 mm/s on average, of a range of 1.9."}, "notes": ["The parameters are for atoms at rest. Velocities are for the γ ray of 89.4 keV. The coupling is eQVzz, for the excited level's tabulated quadrupole moment Q of +231 mb (Stone, IAEA, INDC(NDS)-0833, 2021). A site's number counts its element's sites in the structure's order.", "The isomer shift is against Ru metal, from the density at the nucleus by a straight line that is fitted to the measured shifts of 11 sites. Four of those are complex ions, which we calculated in salts of our own choice. We haven't compared this nucleus's calculated couplings with measured ones.", "Where the asymmetry is near 1, the signs and Vzz's axis say little."], "caution": "The crystal's structure or ground state is in some doubt; see the notes after the results.", "values": {"sites": {"Ru1": {"isomer_shift_mm_per_s": 0.0, "quadrupole_coupling_mm_per_s": 0.5, "Vzz_1e21_V_per_m2": 6.48, "asymmetry": 0.94, "Vzz_axis": "towards a neighbouring Y"}, "Ru2": {"isomer_shift_mm_per_s": 0.07, "quadrupole_coupling_mm_per_s": 0.47, "Vzz_1e21_V_per_m2": 6.02, "asymmetry": 0.24, "Vzz_axis": "along b"}}, "mean_isomer_shift_mm_per_s": 0.03}, "structure": {"cell": {"a": 6.948, "b": 4.086, "c": 15.929}, "sites": [["Y", "4c", 0.0329, 0.25, 0.2192], ["Y", "4c", 0.1572, 0.25, 0.4369], ["Ru", "4c", 0.2304, 0.25, 0.0634], ["Ru", "4c", 0.2588, 0.25, 0.8128], ["Al", "4c", -0.0003, 0.25, 0.9337], ["Al", "4c", 0.1402, 0.25, 0.6503]], "relaxed_in": "r²SCAN", "starting_structure": "a guess, made by putting other elements into another crystal's structure, and relaxing or resizing it with learned potentials"}, "ground_state": {"method": "r²SCAN", "program": "dft", "energy_above_hull_meV_per_atom": 18, "magnetic_order": "none"}, "notes_on_the_results": {"notes": ["By Löwdin's projections, Ru1's d orbitals hold 7.73 electrons, and dxy + dx²−y² − (dxz + dyz)/2 − dz² is −0.12, with z along the axis of Vzz; Ru2's d orbitals hold 7.67 electrons, and dxy + dx²−y² − (dxz + dyz)/2 − dz² is −0.13, with z along the axis of Vzz. These counts move charge from anions to cations, so they compare only between sites with like neighbours, and to about 0.03 electron. A positive imbalance makes Vzz more positive, but uneven p orbitals, which aren't counted, often outweigh it.", "The remaining notes are on the crystal's structure and ground state.", "Another structure of this formula, one from OQMD in space group Pnma too but with its atoms arranged differently, lies 9 meV per atom below the crystal."]}, "run_times": {"this_property": ["r²SCAN single point with electric field gradients, 2 runs (24 atoms): 32 s (420 k-points) and 39 s (216 k-points) on 16 vCPUs (Intel Xeon).", "r²SCAN single point (24 atoms, 216 k-points): 27 s on 16 vCPUs (Intel Xeon).", "Together these used 26 vCPU-minutes."]}}